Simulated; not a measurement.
{"formula": "Na2TiSi4O11·2H2O", "space_group": "P2_1/c", "property": "refractive index and optical absorption", "method": {"name": "r²SCAN by independent particles, moved to HSE06's gap, without excitons, local fields, phonons or spin–orbit coupling", "program": "dft", "known_error": "In our tests on 54 crystals with direct gaps over 1.2 eV, it missed the refractive index measured below the gap by 3% on average, while Abbe numbers were about a quarter too high, and absorption near the edge was often only half the measured."}, "notes": ["The onsets share the error of HSE06's gap. In our tests on 35 oxides of early transition metals to which it gave over 4 eV, HSE06's gap was always wider than the measured one, mostly an edge of absorption, by 1.0 eV on average.", "Coordinates of k are in the reciprocal axes of the conventional cell.", "The remaining notes are on the crystal's structure and ground state.", "In a wide-gap oxide of Ti, V, Nb, Ta, Mo or W, the gap in r²SCAN is typically 0 to 15% below the measured edge of absorption, by our tests."], "values": {"refractive_index_at_long_wavelengths": 1.62, "electronic_permittivity": 2.61, "refractive_index_at_589_nm": 1.64, "refractive_index_at_589_nm_by_polarisation": {"at 54° from a": 1.63, "along b": 1.63, "at 31° from c": 1.65}, "birefringence_at_long_wavelengths": 0.015, "birefringence_at_589_nm": 0.018, "abbe_number": 41, "onset_of_direct_absorption_at_1_per_μm_eV": 5.27, "onset_above_band_gap_eV": 0.01, "onset_of_direct_absorption_at_10_per_μm_eV": 5.41, "direct_absorption_at_589_nm_per_μm": 0, "efficiency_of_an_ideal_solar_cell_0.5_μm_thick_by_direct_absorption_percent": 0.0}, "structure": {"cell": {"a": 8.987, "b": 8.716, "c": 7.386, "beta": 113.07}, "sites": [["Na", "4e", 0.1956, 0.1904, 0.7138], ["Ti", "2a", 0, 0, 0], ["H", "4e", 0.3352, 0.1141, 0.1013], ["H", "4e", 0.4808, 0.2077, 0.0894], ["Si", "4e", 0.1604, 0.659, 0.1991], ["Si", "4e", 0.3144, 0.5582, 0.909], ["O", "2d", 0.5, 0, 0.5], ["O", "4e", 0.0226, 0.7224, 0.567], ["O", "4e", 0.1021, 0.5352, 0.318], ["O", "4e", 0.2106, 0.0383, 0.2159], ["O", "4e", 0.2368, 0.5504, 0.0742], ["O", "4e", 0.3143, 0.7396, 0.8501], ["O", "4e", 0.3636, 0.2021, 0.0399]], "relaxed_in": "r²SCAN", "starting_structure": "a measured one from the Crystallography Open Database"}, "ground_state": {"method": "r²SCAN", "program": "dft", "energy_above_hull_meV_per_atom": 0, "magnetic_order": "none"}, "notes_on_the_results": {"notes": ["Every transition is moved up by 1.38 eV, which makes the least direct gap 5.27 eV, as in HSE06. That is also its band gap, to within 0.02 eV.", "The transition across r²SCAN's least direct gap, at the zone-boundary point k = (0, 0.5, 0.5), is forbidden or nearly so: its Kane energy 2|p|²/m is under 0.01 eV. The first transition at that point whose mean Kane energy is 1 eV or more lies 0.84 eV higher.", "The polarisations' onsets lie close together: their spread, from where one reaches 1 per μm to where all do, is 0.04 eV.", "Up to 12 eV, the mean ε₂, smoothed by 0.1 eV, has peaks of 2.4 at 6.1 eV and 1.3 at 8.6 eV."]}, "run_times": {"this_property": ["HSE06 single point with band energies (48 atoms, 12 k-points, bands at 7 k-points): 21 s on 16 vCPUs (AMD EPYC).", "r²SCAN single point with independent-particle optics (48 atoms, 36 k-points, 262 bands, k·p interpolation between the k-points): 34 s on 16 vCPUs (Intel Xeon).", "r²SCAN single point with independent-particle optics (48 atoms, 36 k-points, 1 k-point for the optics, 86 empty bands): 21 s on 16 vCPUs (Intel Xeon).", "Together these used 20 vCPU-minutes."]}}